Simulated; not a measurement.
{"material": "LaZn₄ on GaN(0001)", "family": "contacts to nitride semiconductors", "design": {"semiconductor": "GaN", "face": "(0001)", "contact": "LaZn4"}, "name": "LaZn₄ on GaN(0001)", "semiconductor": "GaN", "semiconductor_face": "(0001)", "contact": "LaZn4", "contact_structure": "relaxed from COD 2018489", "contact_space_group": "Cmcm", "spin": "none, so any magnetic order is left out", "terminating_element": null, "segregated_element": null, "method": "Periodic cells of alternating semiconductor and contact, each with two interfaces and its own orientation of the contact, which takes the strain. The learned potential PET-MAD chose each cell's endings and arrangement. Our DFT code then relaxed all but the semiconductor's middle in r²SCAN (PAW, 480 eV). A barrier joins r²SCAN's Fermi level to the bulk's HSE06 band edges through the electrostatic potential in that middle, with spin–orbit coupling in the valence edge. It is the named face's, and the interface energy is the mean of that face's and the opposite one's. The interface energy is against the bulk semiconductor and the strained contact, whose strain energy is the learned potential's, at the chemical potentials given, which are in the middle of any range that is left free, and against the pure element for any added atoms. That with no reservoir has each cell at the potentials that favour it least, of those that the two crystals allow. A relaxation has settled once its forces are under 0.12 eV/Å and the next step promises under 0.03 eV, or once they are under 0.35 eV/Å and two steps have gained under 0.03 eV.", "check_against_measurements": {"summary": "This method failed its comparison with measurements on such contacts. Against published electron barriers of 13 contacts on GaN and AlN, it was 1.16 eV off (root mean square), though studies of n-type and p-type layers differ by more than that among themselves. Within one study, the difference between two contacts was 1.00 eV off, which is worse than the 0.42 eV of predicting none. AlGaN₂, BN, most compounds and interface energies are unchecked. That comparison came before the search was made to favour stoichiometric faces, and a rerun of most of its cases was still worse than predicting none. The calculated gaps of GaN and AlN are 3.15 and 5.61 eV, against a measured 3.43 (Liu et al., MRS Proceedings) and 6.02 (Physical Review B 82, 075208, 2010). So these values are this method's, and aren't known to be a real contact's.", "properties": {}}, "notes": ["on this polar face the barrier is rough, as the potential's slope in the semiconductor's middle is followed in a straight line to the face", "every interface is clean and at 0 K; the search lets the outer 3 to 4 Å of each crystal mix, which for a reactive metal can take up most or all of the contact, as that may be only 11 Å thick", "the search is short and can miss the lowest arrangement, and the barriers have no image lowering or band bending", "the k-mesh is shifted to leave out the zone's centre, so states at a band's very edge aren't sampled; a negative barrier means that the Fermi level lies in the band, and its size is rough", "VASP supplied the band edges' small steps from the k-mesh to the true extrema, and the spin–orbit shift", "in choosing the cells, any more or less N than a stoichiometric face has was priced at whichever end of the semiconductor's range of chemical potentials favours it least", "the search could add or remove outer atoms, so the element that meets the contact needn't be the one that usually ends this face"], "electron_barrier_eV": 1.28, "hole_barrier_eV": 1.87, "hse06_band_gap_eV": 3.15, "interface_energy_J_per_m2": 1.17, "interface_energy_with_no_reservoir_J_per_m2": 1.38, "values_are": "means over the cells", "cells_without_a_result": 0, "barrier_standard_error_eV": 0.19, "barrier_standard_error_is": "from the 0.27 eV by which such a contact's cells usually scatter", "chemical_potentials_against_the_elements_eV": {"Ga": -0.65, "N": -0.65, "La": -0.94, "Zn": -0.23}, "cells": [{"contact_face": "(130)", "contact_strains_percent": [5.8, 3.1], "area_angstrom2": 70.4, "formula": "Ga72La10N72Zn38", "electron_barrier_eV": 1.29, "hole_barrier_eV": 1.86, "interface_energy_J_per_m2": 1.01, "rough_electron_barrier_at_the_opposite_face_eV": 1.44, "k_mesh": [4, 2, 1], "largest_force_eV_per_angstrom": 0.068, "relaxation_settled": true, "thickest_mixed_layer_angstrom": 1.3, "contact_atoms": 48, "contact_atoms_over_3.6_angstrom_from_the_semiconductors": 32, "structure_from_the_learned_potential": {"lattice_angstrom": [[6.377, 0.0, 0.0], [0.0, 11.045, 0.0], [-3.083, 2.088, 37.332]], "species": ["Zn", "Zn", "Zn", "La", "Zn", "Zn", "Zn", "Zn", "Zn", "La", "Zn", "Zn", "Zn", "Zn", "La", "N", "N", "N", "N", "N", "N", "N", "N", "Ga", "Ga", "Ga", "Ga", "Ga", "Ga", "Ga", "Ga", "N", "N", "N", "N", "N", "N", "N", "N", "Ga", "Ga", "Ga", "Ga", "Ga", "Ga", "Ga", "Ga", "N", "N", "N", "N", "N", "N", "N", "N", "Ga", "Ga", "Ga", "Ga", "Ga", "Ga", "Ga", "Ga", "N", "N", "N", "N", "N", "N", "N", "N", "Ga", "Ga", "Ga", "Ga", "Ga", "Ga", "Ga", "Ga", "N", "N", "N", "N", "N", "N", "N", "N", "Ga", "Ga", "Ga", "Ga", "Ga", "Ga", "Ga", "Ga", "N", "N", "N", "N", "N", "N", "N", "N", "Ga", "Ga", "Ga", "Ga", "Ga", "Ga", "Ga", "Ga", "N", "N", "N", "N", "N", "N", "N", "N", "Ga", "Ga", "Ga", "Ga", "Ga", "Ga", "Ga", "Ga", "N", "N", "N", "Ga", "Ga", "N", "N", "N", "Ga", "N", "Ga", "N", "Ga", "Ga", "Ga", "Ga", "Ga", "N", "N", "Ga", "Ga", "N", "N", "N", "N", "N", "Ga", "Ga", "Ga", "N", "Ga", "La", "Zn", "Zn", "Ga", "Zn", "La", "Zn", "Zn", "Zn", "Zn", "Zn", "Zn", "La", "Zn", "Zn", "Zn", "La", "Zn", "Zn", "Zn", "Zn", "La", "Zn", "Zn", "Zn", "Zn", "La", "Zn", "Zn", "Zn", "Zn", "La", "Zn", "Zn"], "cartesian_positions_angstrom": [[6.361, 4.958, -15.822], [1.421, 2.878, -15.388], [4.942, 2.874, -15.384], [-0.039, 8.879, -15.29], [-0.0, 0.945, -14.62], [3.173, 8.083, -14.399], [1.37, 6.239, -14.207], [4.971, 6.228, -14.21], [3.183, 4.034, -14.129], [3.223, 0.542, -13.155], [0.008, 10.602, -12.615], [4.932, 8.341, -12.58], [1.424, 8.344, -12.582], [3.175, 5.818, -12.46], [0.001, 3.722, -12.414], [3.195, 0.034, -10.842], [1.564, 2.78, -10.774], [4.818, 2.779, -10.776], [0.005, 11.03, -10.698], [0.002, 5.456, -10.699], [4.788, 8.272, -10.638], [1.596, 8.273, -10.641], [3.19, 5.548, -10.568], [3.191, 1.895, -10.132], [1.623, 10.136, -10.085], [4.766, 10.136, -10.084], [0.004, 7.302, -10.063], [0.004, 1.803, -10.041], [3.192, 7.396, -9.996], [1.613, 4.603, -9.983], [4.769, 4.604, -9.984], [3.191, 1.846, -8.154], [1.605, 10.134, -8.125], [4.778, 10.134, -8.125], [0.003, 7.355, -8.094], [0.003, 1.835, -8.103], [3.191, 7.372, -8.057], [1.6, 4.596, -8.056], [4.781, 4.596, -8.058], [3.192, 0.012, -7.482], [0.003, 11.037, -7.475], [4.793, 8.294, -7.463], [1.589, 8.294, -7.462], [1.603, 2.747, -7.463], [4.779, 2.747, -7.464], [0.002, 5.526, -7.441], [3.19, 5.531, -7.432], [0.002, -0.003, -5.52], [3.19, 11.048, -5.522], [1.597, 2.756, -5.511], [6.378, 5.523, -5.495], [4.782, 2.756, -5.512], [3.19, 5.524, -5.491], [1.593, 8.289, -5.509], [4.787, 8.288, -5.509], [4.784, 10.127, -4.872], [1.597, 10.128, -4.872], [6.378, 1.837, -4.872], [4.784, 4.599, -4.866], [3.19, 1.838, -4.868], [1.596, 4.599, -4.866], [6.378, 7.368, -4.866], [3.19, 7.37, -4.869], [4.783, 10.125, -2.917], [1.594, 10.125, -2.917], [6.377, 1.841, -2.917], [4.783, 4.602, -2.917], [3.188, 1.841, -2.917], [1.594, 4.602, -2.917], [6.377, 7.363, -2.917], [3.188, 7.363, -2.917], [0.0, 0.0, -2.277], [3.188, 11.045, -2.277], [1.594, 2.761, -2.277], [6.377, 5.522, -2.277], [4.783, 2.761, -2.277], [3.188, 5.522, -2.277], [1.594, 8.284, -2.277], [4.783, 8.284, -2.277], [0.0, 0.0, -0.32], [3.188, 11.045, -0.32], [1.594, 2.761, -0.32], [6.377, 5.522, -0.32], [4.783, 2.761, -0.32], [3.188, 5.522, -0.32], [1.594, 8.284, -0.32], [4.783, 8.284, -0.32], [4.783, 10.125, 0.32], [1.594, 10.125, 0.32], [6.377, 1.841, 0.32], [4.783, 4.602, 0.32], [3.188, 1.841, 0.32], [1.594, 4.602, 0.32], [6.377, 7.363, 0.32], [3.188, 7.363, 0.32], [4.783, 10.125, 2.277], [1.594, 10.125, 2.277], [6.377, 1.841, 2.277], [4.783, 4.602, 2.277], [3.188, 1.841, 2.277], [1.594, 4.602, 2.277], [6.377, 7.363, 2.277], [3.188, 7.363, 2.277], [0.0, 0.0, 2.917], [3.188, 11.045, 2.917], [1.594, 2.761, 2.917], [6.377, 5.522, 2.917], [4.783, 2.761, 2.917], [3.188, 5.522, 2.917], [1.594, 8.284, 2.917], [4.783, 8.284, 2.917], [-0.001, 0.001, 4.875], [3.186, 11.047, 4.877], [1.594, 2.757, 4.873], [6.375, 5.52, 4.88], [4.78, 2.757, 4.875], [3.186, 5.52, 4.87], [1.596, 8.286, 4.874], [4.778, 8.286, 4.874], [4.782, 10.132, 5.507], [1.593, 10.13, 5.51], [6.377, 1.842, 5.512], [4.775, 4.596, 5.5], [3.186, 1.841, 5.518], [1.598, 4.594, 5.5], [6.377, 7.37, 5.489], [3.187, 7.356, 5.5], [3.188, 7.345, 7.464], [-0.0, 1.839, 7.466], [1.592, 10.127, 7.473], [3.18, 5.51, 8.111], [6.372, 5.526, 8.016], [4.78, 10.132, 7.467], [3.184, 1.837, 7.48], [6.378, 7.38, 7.449], [4.771, 8.29, 8.065], [1.597, 4.591, 7.46], [1.607, 8.286, 8.075], [4.768, 4.595, 7.462], [3.186, 11.043, 8.103], [6.374, 11.059, 8.131], [1.58, 2.753, 8.13], [4.793, 2.751, 8.119], [6.378, 7.379, 10.583], [6.37, 10.992, 10.054], [1.625, 8.261, 10.054], [1.531, 4.617, 10.697], [4.808, 4.608, 10.671], [3.182, 11.032, 10.089], [4.752, 8.275, 10.03], [4.775, 2.784, 10.054], [1.602, 2.787, 10.074], [-0.011, 5.559, 9.952], [4.792, 10.105, 10.709], [1.576, 10.104, 10.7], [3.192, 1.876, 10.664], [3.167, 5.518, 10.132], [3.18, 7.351, 10.785], [-0.0, 1.835, 11.563], [6.306, 5.215, 12.698], [4.838, 7.362, 12.794], [0.264, 9.148, 12.905], [3.354, 1.629, 13.248], [3.172, 4.821, 13.432], [4.52, 10.281, 13.47], [2.028, 10.619, 13.514], [2.754, 8.16, 13.737], [0.119, 3.897, 14.743], [1.494, 1.782, 14.967], [5.058, 1.85, 15.014], [0.094, 7.27, 15.339], [0.012, -0.314, 15.239], [3.263, 6.889, 15.876], [1.838, 4.743, 16.362], [3.275, 10.386, 16.387], [4.703, 4.725, 16.314], [3.251, 2.637, 16.628], [0.078, 9.683, 17.477], [4.68, 7.74, 17.826], [0.091, 2.162, 17.849], [1.863, 7.751, 17.839], [0.082, 5.67, 18.05], [3.273, 1.603, 18.912], [1.672, 10.632, 19.207], [3.29, 5.021, 19.087], [4.877, 10.643, 19.215], [3.279, 8.686, 19.712], [0.098, 4.508, 20.193], [4.881, 2.568, 20.732], [0.082, 7.94, 20.395], [1.68, 2.568, 20.741], [0.088, 0.585, 20.973]]}, "structure_relaxed_in_r2scan": {"lattice_angstrom": [[6.377, 0.0, 0.0], [0.0, 11.045, 0.0], [-3.082, 1.614, 37.512]], "species": ["Zn", "Zn", "Zn", "La", "Zn", "Zn", "Zn", "Zn", "Zn", "La", "Zn", "Zn", "Zn", "Zn", "La", "N", "N", "N", "N", "N", "N", "N", "N", "Ga", "Ga", "Ga", "Ga", "Ga", "Ga", "Ga", "Ga", "N", "N", "N", "N", "N", "N", "N", "N", "Ga", "Ga", "Ga", "Ga", "Ga", "Ga", "Ga", "Ga", "N", "N", "N", "N", "N", "N", "N", "N", "Ga", "Ga", "Ga", "Ga", "Ga", "Ga", "Ga", "Ga", "N", "N", "N", "N", "N", "N", "N", "N", "Ga", "Ga", "Ga", "Ga", "Ga", "Ga", "Ga", "Ga", "N", "N", "N", "N", "N", "N", "N", "N", "Ga", "Ga", "Ga", "Ga", "Ga", "Ga", "Ga", "Ga", "N", "N", "N", "N", "N", "N", "N", "N", "Ga", "Ga", "Ga", "Ga", "Ga", "Ga", "Ga", "Ga", "N", "N", "N", "N", "N", "N", "N", "N", "Ga", "Ga", "Ga", "Ga", "Ga", "Ga", "Ga", "Ga", "N", "N", "N", "Ga", "Ga", "N", "N", "N", "Ga", "N", "Ga", "N", "Ga", "Ga", "Ga", "Ga", "Ga", "N", "N", "Ga", "Ga", "N", "N", "N", "N", "N", "Ga", "Ga", "Ga", "N", "Ga", "La", "Zn", "Zn", "Ga", "Zn", "La", "Zn", "Zn", "Zn", "Zn", "Zn", "Zn", "La", "Zn", "Zn", "Zn", "La", "Zn", "Zn", "Zn", "Zn", "La", "Zn", "Zn", "Zn", "Zn", "La", "Zn", "Zn", "Zn", "Zn", "La", "Zn", "Zn"], "cartesian_positions_angstrom": [[6.367, 5.111, -15.812], [1.402, 2.975, -15.426], [4.991, 2.956, -15.437], [-0.006, 9.028, -15.338], [0.018, 1.057, -14.624], [3.192, 8.232, -14.422], [1.371, 6.378, -14.213], [5.001, 6.377, -14.213], [3.208, 4.145, -14.288], [3.19, 0.797, -13.059], [0.003, 10.673, -12.629], [4.945, 8.369, -12.585], [1.43, 8.367, -12.586], [3.192, 5.82, -12.52], [0.0, 3.742, -12.446], [3.188, 0.045, -10.813], [1.57, 2.767, -10.781], [4.808, 2.766, -10.784], [-0.001, 11.031, -10.696], [0.0, 5.462, -10.702], [4.782, 8.274, -10.646], [1.595, 8.274, -10.647], [3.188, 5.546, -10.618], [3.188, 1.904, -10.09], [1.611, 10.132, -10.081], [4.765, 10.132, -10.081], [-0.0, 7.311, -10.071], [0.001, 1.804, -10.052], [3.188, 7.39, -10.016], [1.614, 4.604, -10.005], [4.763, 4.604, -10.006], [3.189, 1.846, -8.131], [1.603, 10.133, -8.115], [4.774, 10.133, -8.114], [-0.0, 7.355, -8.096], [-0.0, 1.839, -8.101], [3.188, 7.366, -8.064], [1.599, 4.594, -8.068], [4.778, 4.594, -8.069], [3.188, 0.006, -7.471], [-0.0, 11.039, -7.476], [4.788, 8.289, -7.467], [1.588, 8.289, -7.468], [1.596, 2.751, -7.459], [4.78, 2.751, -7.459], [-0.0, 5.525, -7.453], [3.188, 5.528, -7.438], [-0.0, -0.0, -5.516], [3.188, 11.049, -5.514], [1.594, 2.759, -5.507], [6.377, 5.523, -5.5], [4.782, 2.759, -5.507], [3.188, 5.524, -5.492], [1.592, 8.289, -5.508], [4.785, 8.289, -5.508], [4.783, 10.128, -4.874], [1.594, 10.128, -4.874], [6.377, 1.838, -4.872], [4.784, 4.602, -4.868], [3.188, 1.84, -4.869], [1.593, 4.602, -4.868], [6.377, 7.368, -4.871], [3.188, 7.371, -4.872], [4.783, 10.125, -2.917], [1.594, 10.125, -2.917], [6.377, 1.841, -2.917], [4.783, 4.602, -2.917], [3.188, 1.841, -2.917], [1.594, 4.602, -2.917], [6.377, 7.363, -2.917], [3.188, 7.363, -2.917], [0.0, 0.0, -2.277], [3.188, 11.045, -2.277], [1.594, 2.761, -2.277], [6.377, 5.522, -2.277], [4.783, 2.761, -2.277], [3.188, 5.522, -2.277], [1.594, 8.284, -2.277], [4.783, 8.284, -2.277], [0.0, 0.0, -0.32], [3.188, 11.045, -0.32], [1.594, 2.761, -0.32], [6.377, 5.522, -0.32], [4.783, 2.761, -0.32], [3.188, 5.522, -0.32], [1.594, 8.284, -0.32], [4.783, 8.284, -0.32], [4.783, 10.125, 0.32], [1.594, 10.125, 0.32], [6.377, 1.841, 0.32], [4.783, 4.602, 0.32], [3.188, 1.841, 0.32], [1.594, 4.602, 0.32], [6.377, 7.363, 0.32], [3.188, 7.363, 0.32], [4.783, 10.125, 2.277], [1.594, 10.125, 2.277], [6.377, 1.841, 2.277], [4.783, 4.602, 2.277], [3.188, 1.841, 2.277], [1.594, 4.602, 2.277], [6.377, 7.363, 2.277], [3.188, 7.363, 2.277], [0.0, 0.0, 2.917], [3.188, 11.045, 2.917], [1.594, 2.761, 2.917], [6.377, 5.522, 2.917], [4.783, 2.761, 2.917], [3.188, 5.522, 2.917], [1.594, 8.284, 2.917], [4.783, 8.284, 2.917], [0.001, 0.008, 4.872], [3.188, 11.056, 4.871], [1.595, 2.764, 4.872], [6.376, 5.528, 4.877], [4.782, 2.764, 4.873], [3.187, 5.525, 4.868], [1.599, 8.294, 4.87], [4.78, 8.294, 4.871], [4.782, 10.14, 5.507], [1.596, 10.138, 5.512], [6.378, 1.848, 5.519], [4.777, 4.602, 5.504], [3.188, 1.848, 5.522], [1.598, 4.601, 5.504], [6.379, 7.38, 5.491], [3.188, 7.364, 5.498], [3.189, 7.355, 7.455], [0.004, 1.85, 7.469], [1.599, 10.138, 7.466], [3.183, 5.522, 8.112], [6.374, 5.541, 8.019], [4.779, 10.144, 7.458], [3.188, 1.853, 7.478], [6.382, 7.394, 7.445], [4.77, 8.305, 8.063], [1.598, 4.604, 7.461], [1.613, 8.3, 8.077], [4.772, 4.607, 7.461], [3.19, 11.061, 8.112], [6.377, 11.06, 8.132], [1.588, 2.763, 8.139], [4.793, 2.763, 8.13], [6.377, 7.417, 10.559], [6.378, 10.985, 10.047], [1.639, 8.28, 10.05], [1.532, 4.647, 10.692], [4.808, 4.643, 10.685], [3.189, 11.067, 10.076], [4.748, 8.296, 10.016], [4.771, 2.816, 10.058], [1.621, 2.817, 10.076], [-0.011, 5.594, 9.958], [4.783, 10.117, 10.753], [1.601, 10.122, 10.732], [3.201, 1.903, 10.721], [3.169, 5.544, 10.112], [3.193, 7.374, 10.801], [0.004, 1.812, 11.543], [6.329, 5.03, 12.746], [4.815, 7.121, 12.818], [0.177, 9.038, 12.822], [3.345, 1.425, 13.254], [3.179, 4.528, 13.514], [4.488, 10.173, 13.387], [1.937, 10.482, 13.457], [2.785, 8.104, 13.661], [0.175, 3.802, 14.879], [1.448, 1.635, 14.933], [5.092, 1.764, 14.974], [0.126, 7.252, 15.336], [-0.008, -0.448, 15.219], [3.292, 6.82, 15.826], [1.877, 4.755, 16.402], [3.266, 10.231, 16.324], [4.715, 4.656, 16.338], [3.215, 2.549, 16.543], [0.096, 9.534, 17.506], [4.692, 7.566, 17.847], [0.104, 1.902, 18.007], [1.88, 7.562, 17.865], [0.1, 5.488, 18.117], [3.289, 1.36, 18.84], [1.816, 10.327, 19.243], [3.319, 4.799, 19.163], [4.755, 10.334, 19.236], [3.292, 8.302, 19.816], [0.105, 4.235, 20.335], [4.816, 2.236, 20.831], [0.083, 7.744, 20.452], [1.781, 2.24, 20.825], [0.102, 0.186, 20.998]]}}, {"contact_face": "(131)", "contact_strains_percent": [3.3, -5.5], "area_angstrom2": 70.4, "formula": "Ga72La12N72Zn34", "electron_barrier_eV": 1.27, "hole_barrier_eV": 1.89, "interface_energy_J_per_m2": 1.32, "rough_electron_barrier_at_the_opposite_face_eV": 0.96, "k_mesh": [4, 4, 1], "largest_force_eV_per_angstrom": 0.102, "relaxation_settled": true, "thickest_mixed_layer_angstrom": 0.0, "contact_atoms": 46, "contact_atoms_over_3.6_angstrom_from_the_semiconductors": 31, "structure_from_the_learned_potential": {"lattice_angstrom": [[-1.594, 8.284, 0.0], [-7.971, -2.761, 0.0], [-1.171, -3.571, 36.851]], "species": ["La", "Zn", "La", "Zn", "Zn", "Zn", "Zn", "Zn", "Zn", "Zn", "La", "Zn", "Zn", "La", "La", "N", "N", "N", "N", "N", "N", "N", "N", "Ga", "Ga", "Ga", "Ga", "Ga", "Ga", "Ga", "Ga", "N", "N", "N", "N", "N", "N", "N", "N", "Ga", "Ga", "Ga", "Ga", "Ga", "Ga", "Ga", "Ga", "N", "N", "N", "N", "N", "N", "N", "N", "Ga", "Ga", "Ga", "Ga", "Ga", "Ga", "Ga", "Ga", "N", "N", "N", "N", "N", "N", "N", "N", "Ga", "Ga", "Ga", "Ga", "Ga", "Ga", "Ga", "Ga", "N", "N", "N", "N", "N", "N", "N", "N", "Ga", "Ga", "Ga", "Ga", "Ga", "Ga", "Ga", "Ga", "N", "N", "N", "N", "N", "N", "N", "N", "Ga", "Ga", "Ga", "Ga", "Ga", "Ga", "Ga", "Ga", "N", "N", "N", "N", "N", "N", "N", "N", "Ga", "Ga", "Ga", "Ga", "Ga", "Ga", "Ga", "Ga", "Ga", "Ga", "N", "N", "N", "N", "N", "N", "N", "Ga", "Ga", "N", "Ga", "Ga", "Ga", "Ga", "Ga", "Ga", "Ga", "N", "N", "N", "N", "N", "N", "N", "Ga", "Ga", "Ga", "N", "Ga", "Ga", "La", "La", "La", "Zn", "Zn", "Zn", "Zn", "Zn", "Zn", "Zn", "Zn", "Zn", "La", "Zn", "La", "Zn", "Zn", "Zn", "Zn", "Zn", "Zn", "Zn", "La", "La", "Zn", "Zn", "Zn", "Zn", "Zn", "Zn", "Zn"], "cartesian_positions_angstrom": [[-4.471, 0.533, -15.9], [-2.715, 6.8, -16.004], [-0.36, 1.73, -15.5], [-3.507, 3.467, -14.927], [-8.402, 4.302, -14.939], [-7.373, 1.877, -14.738], [-4.781, 5.856, -14.789], [-5.657, -1.708, -14.031], [-1.92, -0.345, -13.99], [-7.103, 0.097, -12.882], [-2.006, 5.346, -12.802], [-1.554, 2.29, -12.766], [-7.768, -2.499, -12.711], [-6.258, 3.943, -12.514], [-4.273, 0.827, -12.49], [-6.353, 0.028, -10.841], [-4.79, 2.746, -10.812], [-7.989, 2.793, -10.827], [-1.622, 2.776, -10.742], [-7.962, -2.765, -10.728], [-3.14, 5.513, -10.702], [-6.352, 5.455, -10.687], [-3.228, 0.029, -10.632], [-3.198, 7.375, -10.105], [-7.96, -0.909, -10.117], [-6.42, 1.836, -10.078], [-4.81, -1.002, -10.051], [-4.703, 4.612, -10.008], [-8.003, 4.601, -10.021], [-1.546, 4.597, -9.976], [-3.171, 1.898, -9.954], [-7.968, -0.912, -8.15], [-3.185, 7.367, -8.131], [-6.376, 1.843, -8.134], [-4.799, -0.928, -8.112], [-4.766, 4.596, -8.083], [-7.978, 4.597, -8.091], [-1.575, 4.596, -8.07], [-3.186, 1.858, -8.053], [-3.189, -0.013, -7.474], [-0.01, 0.009, -7.471], [-6.383, 0.001, -7.469], [-6.378, 5.519, -7.458], [-3.178, 5.54, -7.452], [-7.956, 2.766, -7.44], [-4.793, 2.762, -7.438], [-1.572, 2.756, -7.433], [-6.378, 0.002, -5.522], [-7.966, 2.762, -5.504], [-3.189, -0.004, -5.523], [-4.787, 2.76, -5.503], [-6.375, 5.522, -5.514], [-0.001, 0.005, -5.521], [-1.588, 2.759, -5.5], [-3.184, 5.525, -5.509], [-7.965, -0.922, -4.861], [-1.592, 4.604, -4.862], [-4.782, -0.92, -4.869], [-6.376, 1.838, -4.859], [-7.971, 4.607, -4.866], [-3.188, 7.368, -4.866], [-3.188, 1.836, -4.866], [-4.781, 4.605, -4.864], [-7.971, -0.92, -2.917], [-1.594, 4.602, -2.917], [-4.783, -0.92, -2.917], [-6.377, 1.841, -2.917], [-7.971, 4.602, -2.917], [-3.188, 7.363, -2.917], [-3.188, 1.841, -2.917], [-4.783, 4.602, -2.917], [-6.377, 0.0, -2.277], [-7.971, 2.761, -2.277], [-3.188, 0.0, -2.277], [-4.783, 2.761, -2.277], [-6.377, 5.522, -2.277], [0.0, 0.0, -2.277], [-1.594, 2.761, -2.277], [-3.188, 5.522, -2.277], [-6.377, 0.0, -0.32], [-7.971, 2.761, -0.32], [-3.188, 0.0, -0.32], [-4.783, 2.761, -0.32], [-6.377, 5.522, -0.32], [0.0, 0.0, -0.32], [-1.594, 2.761, -0.32], [-3.188, 5.522, -0.32], [-7.971, -0.92, 0.32], [-1.594, 4.602, 0.32], [-4.783, -0.92, 0.32], [-6.377, 1.841, 0.32], [-7.971, 4.602, 0.32], [-3.188, 7.363, 0.32], [-3.188, 1.841, 0.32], [-4.783, 4.602, 0.32], [-7.971, -0.92, 2.277], [-1.594, 4.602, 2.277], [-4.783, -0.92, 2.277], [-6.377, 1.841, 2.277], [-7.971, 4.602, 2.277], [-3.188, 7.363, 2.277], [-3.188, 1.841, 2.277], [-4.783, 4.602, 2.277], [-6.377, 0.0, 2.917], [-7.971, 2.761, 2.917], [-3.188, 0.0, 2.917], [-4.783, 2.761, 2.917], [-6.377, 5.522, 2.917], [0.0, 0.0, 2.917], [-1.594, 2.761, 2.917], [-3.188, 5.522, 2.917], [-6.376, 0.008, 4.894], [-7.972, 2.759, 4.877], [-3.194, 0.002, 4.887], [-4.788, 2.762, 4.875], [-6.379, 5.523, 4.895], [0.006, -0.002, 4.873], [-1.598, 2.766, 4.873], [-3.184, 5.511, 4.877], [-7.981, -0.921, 5.484], [-1.585, 4.601, 5.519], [-4.787, -0.92, 5.51], [-6.378, 1.859, 5.514], [-7.975, 4.59, 5.505], [-3.183, 7.355, 5.474], [-3.192, 1.855, 5.495], [-4.778, 4.596, 5.505], [-6.386, 5.468, 8.046], [-3.183, 5.521, 8.089], [-3.174, 7.347, 7.423], [-7.994, -0.924, 7.438], [-3.192, 1.862, 7.457], [-7.985, 4.573, 7.483], [-6.378, 1.879, 7.49], [-4.79, -0.92, 7.531], [-4.778, 4.586, 7.476], [-6.443, 0.039, 8.025], [-3.127, 0.026, 8.006], [-1.582, 4.6, 7.489], [-9.575, 5.524, 8.065], [-1.6, 2.762, 8.118], [-7.981, 2.748, 8.179], [-4.767, 2.758, 8.156], [-4.786, -0.858, 10.107], [-4.787, 4.654, 10.76], [-1.679, 4.53, 10.809], [-1.643, 8.285, 9.998], [-3.141, -0.002, 9.985], [-1.582, 2.726, 10.064], [-6.417, 0.04, 10.007], [-4.738, 2.767, 10.141], [-7.974, 2.727, 10.208], [-6.43, 5.532, 10.081], [-7.964, -0.932, 10.748], [-8.071, 4.604, 10.741], [-6.3, 1.823, 10.859], [-3.198, 5.515, 10.024], [-3.128, 1.775, 10.834], [-3.202, 7.321, 10.747], [-5.051, -2.074, 12.979], [-3.789, 3.487, 13.445], [-0.134, 5.489, 13.336], [-8.011, -2.838, 12.779], [-5.562, 0.923, 13.332], [-2.714, 0.637, 13.203], [-3.389, 6.62, 13.511], [-7.987, -0.445, 13.391], [-6.583, 4.452, 15.38], [-1.287, 3.277, 15.284], [-2.523, 5.473, 15.624], [-5.609, 2.149, 15.544], [-4.031, -0.934, 15.841], [-3.159, 1.974, 16.182], [-0.089, 0.168, 16.02], [-7.012, 0.269, 16.207], [-8.04, 2.744, 16.567], [-4.432, 4.219, 16.713], [-6.821, 4.87, 17.805], [-3.28, 6.404, 17.907], [-2.495, 0.521, 18.119], [-6.404, -1.174, 18.3], [-1.669, 3.492, 18.472], [-5.546, 1.794, 18.668], [-0.919, 6.554, 18.764], [-4.707, 4.816, 19.155], [-4.009, -1.033, 19.313], [-0.401, 0.548, 19.493], [-2.731, 1.069, 20.624], [-7.052, -0.134, 20.782], [-0.038, 4.972, 20.542]]}, "structure_relaxed_in_r2scan": {"lattice_angstrom": [[-1.594, 8.284, 0.0], [-7.971, -2.761, 0.0], [-1.085, -3.766, 37.068]], "species": ["La", "Zn", "La", "Zn", "Zn", "Zn", "Zn", "Zn", "Zn", "Zn", "La", "Zn", "Zn", "La", "La", "N", "N", "N", "N", "N", "N", "N", "N", "Ga", "Ga", "Ga", "Ga", "Ga", "Ga", "Ga", "Ga", "N", "N", "N", "N", "N", "N", "N", "N", "Ga", "Ga", "Ga", "Ga", "Ga", "Ga", "Ga", "Ga", "N", "N", "N", "N", "N", "N", "N", "N", "Ga", "Ga", "Ga", "Ga", "Ga", "Ga", "Ga", "Ga", "N", "N", "N", "N", "N", "N", "N", "N", "Ga", "Ga", "Ga", "Ga", "Ga", "Ga", "Ga", "Ga", "N", "N", "N", "N", "N", "N", "N", "N", "Ga", "Ga", "Ga", "Ga", "Ga", "Ga", "Ga", "Ga", "N", "N", "N", "N", "N", "N", "N", "N", "Ga", "Ga", "Ga", "Ga", "Ga", "Ga", "Ga", "Ga", "N", "N", "N", "N", "N", "N", "N", "N", "Ga", "Ga", "Ga", "Ga", "Ga", "Ga", "Ga", "Ga", "Ga", "Ga", "N", "N", "N", "N", "N", "N", "N", "Ga", "Ga", "N", "Ga", "Ga", "Ga", "Ga", "Ga", "Ga", "Ga", "N", "N", "N", "N", "N", "N", "N", "Ga", "Ga", "Ga", "N", "Ga", "Ga", "La", "La", "La", "Zn", "Zn", "Zn", "Zn", "Zn", "Zn", "Zn", "Zn", "Zn", "La", "Zn", "La", "Zn", "Zn", "Zn", "Zn", "Zn", "Zn", "Zn", "La", "La", "Zn", "Zn", "Zn", "Zn", "Zn", "Zn", "Zn"], "cartesian_positions_angstrom": [[-4.455, 0.622, -15.911], [-2.749, 6.882, -16.068], [-0.404, 1.739, -15.522], [-3.547, 3.573, -15.049], [-8.414, 4.32, -14.926], [-7.36, 1.915, -14.811], [-4.827, 5.939, -14.836], [-5.642, -1.676, -14.019], [-1.894, -0.398, -13.937], [-7.132, 0.12, -12.921], [-1.942, 5.271, -12.797], [-1.539, 2.196, -12.76], [-7.717, -2.543, -12.724], [-6.199, 3.992, -12.572], [-4.292, 0.819, -12.507], [-6.355, 0.026, -10.834], [-4.791, 2.744, -10.786], [-7.991, 2.778, -10.796], [-1.621, 2.77, -10.727], [-7.95, -2.764, -10.72], [-3.135, 5.504, -10.69], [-6.352, 5.449, -10.671], [-3.233, 0.024, -10.625], [-3.195, 7.372, -10.131], [-7.957, -0.912, -10.131], [-6.418, 1.834, -10.088], [-4.815, -1.003, -10.064], [-4.704, 4.607, -10.012], [-7.999, 4.588, -10.032], [-1.549, 4.584, -9.968], [-3.171, 1.89, -9.968], [-7.968, -0.915, -8.14], [-3.187, 7.363, -8.126], [-6.377, 1.84, -8.119], [-4.801, -0.932, -8.106], [-4.767, 4.594, -8.073], [-7.976, 4.591, -8.08], [-1.576, 4.594, -8.051], [-3.189, 1.851, -8.052], [-3.19, -0.018, -7.485], [-0.009, 0.004, -7.482], [-6.383, -0.003, -7.474], [-6.38, 5.515, -7.465], [-3.179, 5.538, -7.456], [-7.955, 2.762, -7.441], [-4.793, 2.758, -7.444], [-1.575, 2.749, -7.44], [-6.378, -0.0, -5.516], [-7.966, 2.76, -5.496], [-3.19, -0.005, -5.52], [-4.786, 2.758, -5.497], [-6.375, 5.52, -5.509], [-0.001, 0.003, -5.518], [-1.589, 2.756, -5.496], [-3.185, 5.524, -5.503], [-7.966, -0.924, -4.867], [-1.593, 4.601, -4.867], [-4.782, -0.922, -4.874], [-6.376, 1.836, -4.863], [-7.972, 4.605, -4.872], [-3.188, 7.367, -4.872], [-3.188, 1.833, -4.872], [-4.782, 4.603, -4.869], [-7.971, -0.92, -2.917], [-1.594, 4.602, -2.917], [-4.783, -0.92, -2.917], [-6.377, 1.841, -2.917], [-7.971, 4.602, -2.917], [-3.188, 7.363, -2.917], [-3.188, 1.841, -2.917], [-4.783, 4.602, -2.917], [-6.377, 0.0, -2.277], [-7.971, 2.761, -2.277], [-3.188, 0.0, -2.277], [-4.783, 2.761, -2.277], [-6.377, 5.522, -2.277], [0.0, 0.0, -2.277], [-1.594, 2.761, -2.277], [-3.188, 5.522, -2.277], [-6.377, 0.0, -0.32], [-7.971, 2.761, -0.32], [-3.188, 0.0, -0.32], [-4.783, 2.761, -0.32], [-6.377, 5.522, -0.32], [0.0, 0.0, -0.32], [-1.594, 2.761, -0.32], [-3.188, 5.522, -0.32], [-7.971, -0.92, 0.32], [-1.594, 4.602, 0.32], [-4.783, -0.92, 0.32], [-6.377, 1.841, 0.32], [-7.971, 4.602, 0.32], [-3.188, 7.363, 0.32], [-3.188, 1.841, 0.32], [-4.783, 4.602, 0.32], [-7.971, -0.92, 2.277], [-1.594, 4.602, 2.277], [-4.783, -0.92, 2.277], [-6.377, 1.841, 2.277], [-7.971, 4.602, 2.277], [-3.188, 7.363, 2.277], [-3.188, 1.841, 2.277], [-4.783, 4.602, 2.277], [-6.377, 0.0, 2.917], [-7.971, 2.761, 2.917], [-3.188, 0.0, 2.917], [-4.783, 2.761, 2.917], [-6.377, 5.522, 2.917], [0.0, 0.0, 2.917], [-1.594, 2.761, 2.917], [-3.188, 5.522, 2.917], [-6.38, 0.023, 4.868], [-7.972, 2.776, 4.871], [-3.194, 0.015, 4.864], [-4.791, 2.778, 4.865], [-6.386, 5.53, 4.866], [0.01, 0.012, 4.866], [-1.596, 2.778, 4.861], [-3.19, 5.527, 4.867], [-7.975, -0.903, 5.499], [-1.589, 4.616, 5.518], [-4.793, -0.914, 5.498], [-6.381, 1.865, 5.526], [-7.969, 4.607, 5.534], [-3.185, 7.376, 5.483], [-3.194, 1.866, 5.497], [-4.794, 4.617, 5.513], [-6.384, 5.552, 8.146], [-3.2, 5.549, 8.066], [-3.182, 7.388, 7.416], [-7.978, -0.888, 7.44], [-3.195, 1.882, 7.439], [-7.97, 4.608, 7.504], [-6.379, 1.886, 7.485], [-4.8, -0.908, 7.444], [-4.805, 4.632, 7.462], [-6.387, 0.034, 8.079], [-3.19, 0.026, 8.012], [-1.588, 4.625, 7.471], [-9.574, 5.56, 8.076], [-1.598, 2.783, 8.112], [-7.981, 2.767, 8.179], [-4.772, 2.802, 8.132], [-4.774, -0.793, 10.65], [-4.774, 4.682, 10.839], [-1.729, 4.604, 10.805], [-1.616, 8.349, 10.016], [-3.181, 0.018, 9.927], [-1.591, 2.779, 10.064], [-6.387, 0.061, 10.011], [-4.735, 2.82, 10.09], [-7.991, 2.743, 10.194], [-6.412, 5.58, 10.137], [-7.95, -0.85, 10.764], [-8.047, 4.62, 10.77], [-6.289, 1.868, 10.794], [-3.221, 5.565, 9.98], [-3.146, 1.794, 10.731], [-3.207, 7.388, 10.629], [-5.115, -2.417, 13.188], [-3.61, 3.207, 13.518], [-0.082, 5.375, 13.35], [-8.196, -2.925, 12.818], [-5.533, 0.685, 13.066], [-3.02, 0.173, 12.807], [-3.39, 6.2, 13.072], [-7.927, -0.554, 13.471], [-6.612, 4.278, 15.655], [-1.206, 3.202, 15.408], [-2.595, 5.427, 15.522], [-5.587, 1.973, 15.546], [-3.935, -0.976, 15.98], [-3.171, 1.94, 16.384], [-0.05, 0.07, 16.211], [-6.993, 0.192, 16.452], [-8.144, 2.612, 16.618], [-4.407, 4.186, 16.78], [-6.736, 4.908, 18.024], [-3.142, 6.319, 17.99], [-2.453, 0.414, 18.274], [-6.399, -1.207, 18.513], [-1.632, 3.37, 18.624], [-5.585, 1.798, 18.798], [-0.765, 6.408, 18.945], [-4.593, 4.742, 19.248], [-3.983, -1.122, 19.453], [-0.354, 0.357, 19.65], [-2.654, 0.962, 20.742], [-7.018, -0.204, 20.953], [-0.046, 4.848, 20.758]]}}], "notes_on_the_results": {"notes": ["the search could add or remove atoms at the chemical potentials given, as if from a reservoir, and the interface energy includes what that gained; had the two crystals been their only source, with pure elements left over, the same cells would give 1.38 J/m², or less if those elements reacted in turn"]}, "run_times": ["structure search with the learned potential PET-MAD, 2 runs (190 to 192 atoms): 861 to 902 s each on 16 vCPUs (Intel Xeon).", "r²SCAN relaxation in our DFT code, 2 runs (190 to 192 atoms): 642 to 864 s each on 16 vCPUs (Intel Xeon).", "r²SCAN single point in our DFT code (192 atoms): 1,770 s on 16 vCPUs (Intel Xeon).", "r²SCAN single point in our DFT code (190 atoms): 332 s on 16 vCPUs (Intel Xeon)."]}